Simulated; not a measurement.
{"formula": "RbK3(O2)4", "space_group": "I4/mmm", "property": "refractive index and optical absorption", "method": {"name": "r²SCAN by independent particles, moved to HSE06's gap, without excitons, local fields, phonons or spin–orbit coupling", "program": "dft", "known_error": "We have no test on magnets, and in our tests on 54 other crystals with direct gaps over 1.2 eV, it missed the refractive index measured below the gap by 3% on average."}, "notes": ["The onsets share the error of HSE06's gap. We have no test on such magnets, and in our tests on 44 magnetic insulators of 3d metals HSE06 missed the measured gap by 0.7 eV on average.", "The remaining notes are on the crystal's structure and ground state.", "Where the moments lie on non-metals, the gap in r²SCAN can be far narrower than a hybrid functional's.", "r²SCAN can choose the wrong magnetic order, or give one to a crystal that really has none."], "caution": "Some of these results are doubtful; see the notes after them.", "structure": {"cell": {"a": 7.268, "c": 8.672}, "sites": [["Rb", "2a", 0, 0, 0], ["K", "2b", 0, 0, 0.5], ["K", "4d", 0, 0.5, 0.25], ["O", "16m", 0.2444, 0.2444, 0.3268]], "relaxed_in": "r²SCAN", "starting_structure": "a calculated one from the Alexandria database"}, "values": {"refractive_index_at_long_wavelengths": 1.51, "electronic_permittivity": 2.27, "refractive_index_at_589_nm": 1.59, "refractive_index_at_589_nm_by_polarisation": {"across c": 1.58, "along c": 1.61}, "birefringence_at_long_wavelengths": 0.121, "birefringence_at_589_nm": 0.026, "abbe_number": null, "onset_of_direct_absorption_at_1_per_μm_eV": 2.47, "onset_above_band_gap_eV": 0.33, "onset_of_direct_absorption_at_10_per_μm_eV": 2.68, "direct_absorption_at_589_nm_per_μm": 0, "efficiency_of_an_ideal_solar_cell_0.5_μm_thick_by_direct_absorption_percent": 10.3}, "ground_state": {"method": "r²SCAN", "program": "dft", "energy_above_hull_meV_per_atom": 32, "magnetic_order": "antiferromagnetic", "kind_of_order_is_decided_in_this_method": false}, "notes_on_the_results": {"notes": ["Every transition is moved up by 1.74 eV, which makes the least direct gap 2.16 eV, as in HSE06. The band gap in HSE06 is 2.14 eV, and without phonons nothing is absorbed between the two.", "The transition across r²SCAN's least direct gap is forbidden or nearly so: its Kane energy 2|p|²/m is under 0.01 eV. No transition at that point up to 3.0 eV higher has a mean Kane energy of 1 eV.", "Direct absorption that is under 1 per μm, but can still matter in a thick piece, begins at the least direct gap of 2.16 eV.", "Some polarisation reaches 1 per μm at 2.44 eV, but from 3.08 to 3.24 eV none does, and only at 3.30 eV do they all. By axis, it is first reached at 2.44 eV across c and 3.30 eV along c. In between, the strongest absorption falls back to 0.33 per μm, at 3.12 eV.", "Up to 9 eV, the mean ε₂, smoothed by 0.1 eV, has peaks of 1.7 at 2.7 eV, 0.38 at 4.3 eV and 5.6 at 7.4 eV.", "The mean index rises by 0.3040 from 656 to 486 nm, for an Abbe number of 1.9, which doesn't count, since the crystal absorbs at or near those wavelengths.", "Sunlight (AM1.5G) offers 11.7 mA/cm² above the band gap of 2.14 eV, of which a film 500 nm thick on a mirror, with no reflection at its front, absorbs 6.1. With only the radiative loss of a perfect absorber with that gap, a film's efficiency would be 10.3%. That is as uncertain as the absorption near the edge.", "The shift exceeds the gap that it corrects, so the strength of the absorption near the edge is uncertain. Where that absorption is strong, the index is uncertain too, even at long wavelengths. In a magnet one shift for all transitions is crude, and those within an ion's own shell, which colour many such crystals, are missing.", "A weaker band lies below the main absorption, and the onset at 1 per μm may be either's.", "The remaining notes are on the crystal's structure and ground state.", "The magnetic order is undecided, since the lowest states are too close to rank with confidence.", "The gap depends on the order: in r²SCAN and on the same k-points, another state, with a net moment of 2.0 μB per formula unit, has a gap that is 0.11 eV narrower."]}, "run_times": {"this_property": ["HSE06 single point with band energies (24 atoms, 3×3×3 k-mesh, bands at 5 k-points, spin-polarised): 58 s on 16 vCPUs (Intel Xeon).", "r²SCAN single point with independent-particle optics (24 atoms, 192 k-points, 48-point k-mesh for the optics, 173 bands, k·p interpolation between the k-points, spin-polarised): 86 s on 16 vCPUs (Intel Xeon).", "r²SCAN single point with independent-particle optics (24 atoms, 192 k-points, 1 k-point for the optics, 29 empty bands, spin-polarised): 14 s on 16 vCPUs (AMD EPYC).", "Together these used 42 vCPU-minutes."]}}